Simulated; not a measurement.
{"formula": "NiFeTeO6", "space_group": "P4_2nm", "property": "piezoelectric response", "method": {"name": "PBEsol+U (U = 3.5 eV on Fe and 6.2 eV on Ni), from the Berry phases and stresses of strained cells, the Born charges and the vibrations at Γ, at 0 K, in its magnetic order", "program": "dft", "known_error": "In our tests of r²SCAN on three crystals like wurtzite, d₃₃ was 2 to 20% from the measured one, and a soft crystal's coefficients, or those whose electrons' and atoms' parts largely cancel, can be much further off; none of those tests was on a magnet or was in PBEsol+U."}, "notes": ["The coefficients are the independent ones of one domain, in Voigt's notation, with x along a and y in the plane of a and b. e is for a held strain, and d for a free crystal. Both change sign in the inverted crystal.", "The values leave out spin–orbit coupling.", "The remaining notes are on the crystal's structure and ground state.", "In our tests on oxides, the gap in r²SCAN with a U missed measured ones by 0.5 eV on average, and was about as often too wide as too narrow.", "r²SCAN+U can choose the wrong magnetic order, or give one to a crystal that really has none."], "caution": "Some of these results are doubtful; see the notes after them.", "structure": {"cell": {"a": 4.607, "c": 8.942}, "sites": [["Ni", "2a", 0, 0, 0], ["Fe", "2a", 0, 0, 0.3323], ["Te", "2a", 0, 0, 0.665], ["O", "4c", 0.1914, 0.1914, 0.5043], ["O", "4c", 0.1893, 0.1893, 0.8325], ["O", "4c", 0.1991, 0.1991, 0.1667]], "relaxed_in": "r²SCAN+U (U = 2.4 eV on Ni and 2.5 eV on Fe)", "starting_structure": "a calculated one from the Alexandria database"}, "values": {"largest_longitudinal_e_C_per_m2": null, "largest_longitudinal_d_pC_per_N": null, "largest_shear_d_pC_per_N": null, "size_of_hydrostatic_d_pC_per_N": null, "largest_longitudinal_g_mV_m_per_N": null, "largest_thickness_coupling_k2_percent": null, "largest_shear_thickness_coupling_k2_percent": null, "largest_clamped_film_e31f_C_per_m2": null, "largest_harvesting_figure_GPa": null, "e_C_per_m2": null, "d_pC_per_N": null}, "ground_state": {"method": "r²SCAN+U", "program": "dft", "energy_above_hull_meV_per_atom": 49, "magnetic_order": "antiferromagnetic", "kind_of_order_is_decided_in_this_method": false}, "notes_on_the_results": {"notes": ["Those differ slightly, which adds to the error of any difference between the runs, and can by itself fail a check.", "In r²SCAN+U the gap is under 0.3 eV, so the crystal was relaxed again in PBEsol+U, with a U of 3.5 eV on Fe and 6.2 eV on Ni. These results are for that crystal, and the structure that is given is the one from which it began. The new cell is 0.6% larger, and its gap on the k-mesh is 0.09 eV. Part of any difference from a crystal whose values are in another functional is then the functional's.", "The numbers that follow are only as calculated, and are too unsure to count as results. In PBEsol+U the gap is only 0.06 eV, under our limit of 0.1 eV, below which the response to a field may not be converged.", "Piezoelectric stress coefficients, with x along a and y in the plane of a and b: e₁₅ = 0.40, e₃₁ = 0.97 and e₃₃ = −1.13 C/m². Strain coefficients, for a free crystal, as calculated but too unsure to count: d₁₅ = 5.5, d₃₁ = 5.4 and d₃₃ = −7.2 pC/N.", "Elastic constants, with the atoms free and no field: C₁₁ = 211, C₁₂ = 142, C₁₃ = 131, C₃₃ = 356, C₄₄ = 72.8 and C₆₆ = 156 GPa.", "The longitudinal e is largest in size along c, at −1.13 C/m². Of that, −1.26 comes from the electrons with the atoms held, and +0.13 from the atoms' shifts, to which the vibration at 586 cm⁻¹ (99% O, by kinetic energy) gives +0.18.", "A plate's most nearly longitudinal thickness vibration has a coupling k² of up to 0.8%, with the plate's normal along c. Along it, the static permittivity with the cell held is 52.7, and the stiffness against stretching is 356 GPa. A shear thickness vibration's k² is up to 2.0%, with the normal along (x, y, z) = (0.57, 0.00, 0.82). Its motion is along (x, y, z) = (0.90, 0.00, −0.44), with an e of 0.86 C/m² in size and a stiffness at zero field of 70.5 GPa. The static permittivity along that normal is 56.0.", "In a film that its substrate holds in the plane, the transverse coefficient e₃₁,f, which is the charge on its faces for a stretch in the plane, is up to 1.41 C/m² in size, with the film's normal along (x, y, z) = (0.19, 0.19, 0.96). With that normal, e₃₁,f is +1.41 C/m² for a stretch along (x, y, z) = (0.71, −0.71, 0.00), against +0.94 for one across that. Of the +1.41, +1.27 comes from the electrons with the atoms held, and +0.14 from the atoms' shifts, to which the vibration at 525 cm⁻¹ (99% O, by kinetic energy) gives +0.16. The harvesting figure e₃₁,f²/ε is up to 4.2 GPa, with the normal along (x, y, z) = (0.16, 0.16, 0.97), where the film's relative permittivity is 53.8.", "In size, the largest longitudinal d is 7.2 pC/N, along c. The largest voltage coefficient g of a plate with electrodes on its faces, which is d over the free crystal's permittivity, both along its normal, is 14.8 mV m/N, along c. The largest shear coefficient of any cut is 10.9 pC/N in size, with the field along any direction 32° from c, and the shear in a plane that contains the field. The hydrostatic coefficient, which is the polarisation that an equal pressure on all sides gives, is 3.7 pC/N in size. For a field along the polar axis, in whichever sense gives the larger result, the least of the three principal strain coefficients is −5.4 pC/N.", "A run warned that its k-mesh is coarse for the Berry phase, since the states at two neighbouring points overlap by only 0.71. So e and the figures that follow from it may be off, by an amount that we haven't tested.", "The remaining notes are on the crystal's structure and ground state.", "The ground state's band edges weren't searched for again with spin–orbit coupling, so its gap with that may be too wide."]}, "run_times": {"this_property": ["PBEsol+U single point, 2 runs (36 atoms, 32 k-points, spin-polarised): 18 to 48 s each on 4 vCPUs (Intel Xeon).", "PBEsol+U single point (36 atoms, 243 k-points, spin-polarised): 35 s on 16 vCPUs (Intel Xeon).", "PBEsol+U search for the lowest filling of the orbitals (36 atoms, 9 k-points, spin-polarised, light settings): 32 s on 4 vCPUs (Intel Xeon).", "PBEsol+U relaxation, 2 runs (36 atoms, spin-polarised): 29 s (75 k-points, 7 steps) and 34 s (100 k-points, 4 steps) on 16 vCPUs (Intel Xeon).", "PBEsol+U single point with band energies, 3 runs (36 atoms, 243 k-points, spin-polarised): from 49 s (bands at 29 k-points) to 2.1 min (bands at 66 k-points) on 16 vCPUs (Intel Xeon), summing to 4.8 min.", "PBEsol+U DFPT Γ-point phonons, permittivity and Born charges with their ground state (36 atoms, 100 k-points, 300-point k-mesh for the density and further k-points of its own for the field's response, spin-polarised): 10 min on 32 vCPUs (Intel Xeon).", "PBEsol+U single point with Berry-phase polarisation, 3 runs (36 atoms, 7×7×7 k-mesh, spin-polarised): 6.6 to 13 min each on 32 vCPUs (Intel Xeon), summing to 28 min.", "PBEsol+U single point with Berry-phase polarisation, 2 runs (36 atoms, 7×7×7 k-mesh, spin-polarised): 3.7 to 4.5 min each on 16 vCPUs (Intel Xeon).", "Together these used 24 vCPU-hours."]}}